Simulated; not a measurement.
{"formula": "ErPd2Sn", "space_group": "Fm-3m", "property": "Mössbauer parameters", "of": {"nucleus": "119Sn"}, "method": {"name": "r²SCAN", "program": "our DFT code", "known_error": "In our tests its isomer shifts missed 27 measured ones by 0.12 mm/s on average, and its splittings were typically a quarter off, and too large for tin(II)."}, "notes": ["The parameters are for atoms at rest. Velocities are for the γ ray of 23.87 keV.", "The isomer shift is against CaSnO₃ or SnO₂, from the density at the nucleus by a straight line that is fitted to the measured shifts of 27 sites. How well it ranks similar crystals hasn't been tested. Any hyperfine field from the 4f moments of Er is left out.", "The values leave out spin–orbit coupling.", "The remaining notes are on the crystal's structure and ground state.", "Er is calculated as trivalent, with its 4f electrons held in the core, so their moment and levels are left out. Its PAW file is pslibrary's, regenerated with an added f projector that was set by agreement with VASP.", "The ground state's values with spin–orbit coupling are our DFT code's without it, plus the changes that VASP finds in r²SCAN, since our DFT code can't add it with our PAW files that hold 4f electrons in the core."], "values": {"sites": {"Sn": {"isomer_shift_mm_per_s": 1.53, "quadrupole_splitting_mm_per_s": 0}}}, "structure": {"cell": {"a": 6.699}, "sites": [["Er", "4a", 0, 0, 0], ["Pd", "8c", 0.25, 0.25, 0.25], ["Sn", "4b", 0.5, 0.5, 0.5]], "relaxed_in": "r²SCAN", "starting_structure": "a measured one from the Crystallography Open Database"}, "ground_state": {"method": "r²SCAN", "program": "our DFT code", "energy_above_hull_meV_per_atom": 0, "magnetic_order_without_4f_moments": "none"}, "notes_on_the_results": {"notes": ["By Löwdin's projections, Sn's valence shell holds 1.31 s and 3.03 p electrons. These counts move charge from anions to cations, so they compare only between sites with like neighbours, and to about 0.03 electron. In a few test crystals an s electron was worth about +3.6 mm/s of shift, and a p electron −0.4."]}, "run_times": {"this_property": ["Our DFT code, r²SCAN single point with electric field gradients, 2 runs (4 atoms): 10 s (17×17×17 k-mesh) and 20 s (24×24×24 k-mesh) on 4 vCPUs (AMD EPYC).", "Our DFT code, r²SCAN single point (4 atoms, 14×14×14 k-mesh): 13 s on 4 vCPUs (AMD EPYC).", "Together these used 2.9 vCPU-minutes."]}}